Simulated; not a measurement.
{"formula": "BiMnSe2Br", "space_group": "Pnma", "property": "electric field gradients and quadrupole couplings", "method": {"name": "r²SCAN+rVV10", "program": "dft", "known_error": "In our tests on 74 crystals, none a known magnet or with a U, 83 quadrupole couplings lay typically 10% from the measured ones, but small ones can be far off, and in four salts with nearly degenerate d orbitals Fe's Mössbauer splittings were mostly 1.6 to 3 times too large."}, "notes": ["The gradients are for atoms at rest. Vzz is the tensor's principal value of largest size. A coupling is the size of eQVzz/h, for the isotope's tabulated quadrupole moment Q (Stone, IAEA, INDC(NDS)-0833, 2021, and for Bi arXiv:2503.19488). A site's number counts its element's sites in the structure's order. The gradients are calculated with harder PAW data than usual, which can change the gradients at elements other than Bi by about a tenth.", "Spin–orbit coupling is left out, which can move the gradients at and beside Bi. In our tests it moved some heavy elements' by next to nothing, and Bi's in Bi₂Se₃ by over half.", "The gradients are those of the magnetic state, whose order, uneven filling of the orbitals or slight distortion can give a site a gradient or an asymmetry that the structure's symmetry forbids. Where it makes a site's atoms differ, the largest is given. An NQR line leaves out the hyperfine field of that order, which would split it.", "The remaining notes are on the crystal's structure and ground state.", "Without spin–orbit coupling, the gap in r²SCAN+rVV10 of a compound of Pb, Bi or Po can be far wider than the real one, as it is in PbTe and Bi₂Te₃.", "With spin–orbit coupling a gap in r²SCAN+rVV10 is usually too narrow, so it needn't be nearer the real one than the gap without.", "r²SCAN+rVV10 can choose the wrong magnetic order, or give one to a crystal that really has none."], "caution": "The crystal's structure or ground state is in some doubt; see the notes after the results.", "structure": {"cell": {"a": 9.868, "b": 4.022, "c": 12.853}, "sites": [["Bi", "4c", 0.1968, 0.25, 0.0318], ["Mn", "4c", 0.4943, 0.25, 0.76], ["Se", "4c", 0.2487, 0.25, 0.6792], ["Se", "4c", 0.445, 0.25, 0.3814], ["Br", "4c", 0.067, 0.25, 0.3897]], "relaxed_in": "r²SCAN+rVV10", "starting_structure": "a calculated one from the Open Quantum Materials Database"}, "values": {"sites": {"Bi": {"Vzz_1e21_V_per_m2": -23.9, "asymmetry": 0.16, "Vzz_axis": "at 22° to its shortest bond (to Se)", "isotope": "209Bi", "quadrupole_coupling_size_MHz": 243, "highest_NQR_line_MHz": 40.5}, "Mn": {"Vzz_1e21_V_per_m2": -2.43, "asymmetry": 0.43, "isotope": "55Mn", "quadrupole_coupling_size_MHz": 19.4, "highest_NQR_line_MHz": 5.63}, "Se1": {"Vzz_1e21_V_per_m2": -14.5, "asymmetry": 0.11}, "Se2": {"Vzz_1e21_V_per_m2": 16.3, "asymmetry": 0.2}, "Br": {"Vzz_1e21_V_per_m2": -13.6, "asymmetry": 0.36, "isotope": "79Br", "quadrupole_coupling_size_MHz": 101, "highest_NQR_line_MHz": 51.8}}}, "ground_state": {"method": "r²SCAN+rVV10", "program": "dft", "energy_above_hull_meV_per_atom": 0, "magnetic_order": "antiferromagnetic"}, "notes_on_the_results": {"notes": ["By Löwdin's projections, Bi's p orbital along the axis of Vzz holds 0.81 electrons, and the two across it 0.75 each on average. These counts move charge from anions to cations, so they compare only between sites with like neighbours, and to about 0.03 electron. In our tests an imbalance of under 0.2 electron followed the gradient poorly.", "The remaining notes are on the crystal's structure and ground state.", "The ground state's band edges weren't searched for again with spin–orbit coupling, so its gap with that may be too wide."]}, "run_times": {"this_property": ["r²SCAN+rVV10 single point with electric field gradients (40 atoms, 54 k-points, spin-polarised, 800 eV cutoff): 3.7 min on 32 vCPUs (AMD EPYC).", "r²SCAN+rVV10 single point (40 atoms, 54 k-points, spin-polarised): 3.1 min on 16 vCPUs (AMD EPYC).", "Together these used 2.8 vCPU-hours."]}}